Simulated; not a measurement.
{"formula": "SrC2", "space_group": "I4/mmm", "property": "relaxed structure and formation energy", "method": {"name": "r²SCAN", "program": "dft", "known_error": "On alloys and other crystals with few anions or none in our tests, it missed measured formation enthalpies by 0.05 eV per atom and volumes by 1.5% on average. Its competing phases and elements may have used one too. Put on one zero, their energies agreed within 0.13 meV per atom in nine of ten, but about one magnetic run in fifty ended in another state."}, "notes": ["A learned potential took the relaxation's first steps, and DFT finished it. No distortion of lower symmetry was looked for, except any that an order of spins or orbitals brings, so the crystal may be unstable against one.", "The hull is built from a list of measured and predicted phases of these elements, in the same method. Most of those were relaxed by a learned potential and then loosely by DFT, which in a few left the potential's cell as it was.", "The gap in r²SCAN is typically 20 to 30% too narrow, by our tests."], "caution": "Some of these results are doubtful; see the notes after them.", "values": {"formation_energy_eV_per_atom": -0.137, "energy_above_hull_meV_per_atom": 11, "cohesive_energy_eV_per_atom": 5.81, "band_gap_eV": 2.01, "gap_is_direct": false, "least_direct_gap_eV": 2.8, "density_g_per_cm3": 3.24, "volume_Å3_per_atom": 19.08, "magnetic_order": "none", "dimensions_of_bonding": 3, "is_polar": false, "nearest_neighbours_Å": {"C–C": 1.25, "Sr–C": 2.78}, "neighbours": {"Sr": "10 C (2 at 2.78 and 8 at 2.97 Å)", "C": "1 C at 1.25 Å and 5 Sr (1 at 2.78 and 4 at 2.97 Å)"}, "lowest_mixture_of_other_formulas": [{"formula": "Sr2C3", "space_group": "C2/m", "share_of_atoms": 0.741, "formation_energy_eV_per_atom": -0.172, "structure_is_from": "our own calculations"}, {"formula": "SrC6", "space_group": "P6_3/mmc", "share_of_atoms": 0.259, "formation_energy_eV_per_atom": -0.081, "structure_is_from": "the Materials Project"}], "energy_above_that_mixture_meV_per_atom": 11}, "measured": ["The measured highest zone-centre phonon that isn't an LO mode is 1850 cm⁻¹ (quoted by Zaleski-Ejgierd et al., arXiv:cond-mat/0701633, 2007).", "Measured: density 3.19 g/cm³ (pycnometry).", "Measured: density 3.2 g/cm³ (tetragonal).", "Measured: density 3.26 g/cm³ (X-ray density).", "Measured: formation enthalpy -75 kJ/mol (298 K).", "Measured: formation enthalpy -84.5 kJ/mol (tetragonal, 298 K).", "Measured: formation enthalpy -18 kcal/mol (298 K).", "Measured: volume 19.09 Å³/atom (diffraction)."], "structure": {"cell": {"a": 4.101, "c": 6.806}, "sites": [["Sr", "2a", 0, 0, 0], ["C", "4e", 0, 0, 0.408]], "relaxed_in": "r²SCAN", "before_relaxation": {"source": "a calculated one from the Materials Project", "space_group": "I4/mmm", "cell": {"a": 4.098, "c": 6.813}, "sites": [["Sr", "2a", 0, 0, 0], ["C", "4e", 0, 0, 0.4079]]}}, "notes_on_the_results": {"notes": ["In a separate calculation of its elastic constants at 0 K, a strain lowered the structure's energy, so it came out mechanically unstable. These values are for it undistorted.", "The formation energy is relative to fcc Sr (ferromagnetic in r²SCAN, unlike the real metal; the moments lower it by about 8 meV per atom) and graphite.", "Another structure of this formula, one from the Materials Project in space group C2/c, lies 4 meV per atom below the crystal, which counts as a tie, and has nearly the same volume.", "The relaxed crystal is itself among the listed phases, one from the Materials Project, and the Materials Project or the COD lists a sample in its space group.", "No moments survive from a start with parallel spins.", "The band gap is indirect, from a point near k = (0.02, 0, 0.8) to the zone-boundary point k = (0.5, 0.5, 0). The least direct gap lies at the zone-boundary point k = (0.5, 0.5, 0). Here k is in the reciprocal axes of the conventional cell."]}, "run_times": {"relaxation_and_ground_state": ["r²SCAN single point, 2 runs (3 atoms): 5 s (144 k-points, spin-polarised) and 7 s (9×9×9 k-mesh) on 4 vCPUs (AMD EPYC).", "r²SCAN relaxation (3 atoms, 144 k-points, 4 steps): 5 s on 4 vCPUs (AMD EPYC).", "r²SCAN single point with band energies, 3 runs (3 atoms, 144 k-points): from 4 s (bands at 16 k-points) to 5 s (bands at 102 k-points) on 4 vCPUs (AMD EPYC), summing to 13 s.", "Together these used 2.0 vCPU-minutes."]}}